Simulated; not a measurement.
{"formula": "MgMnP2O7", "space_group": "P-1", "property": "magnetic ordering temperature, exchange couplings and magnons", "method": {"name": "r²SCAN+U (U = 1.7 eV on Mn) fit to collinear orders' energies, with a classical Monte Carlo", "program": "The DFT code and UppASD 6.0.2", "known_error": "On oxides and fluorides with a U it was mostly too low, and came within a quarter of the measured ordering temperature for 7 of 9 in our first test but only 1 of 11 in a second, where it gave 0.1 to 2 times the measured one, and it was far too high for a ferromagnetic iodide."}, "notes": ["The couplings are from the energies of collinear orders, with the relaxed crystal held. 22 runs were made, in cells of up to 44 atoms. The k-meshes have 18 to 48 points.", "The magnons are from linear spin-wave theory without anisotropy.", "The Curie–Weiss temperature is much rougher than an ordering temperature, and can have the wrong sign where couplings compete.", "A coupling's neighbours are the number of such pairs that an atom of its first site has, on average.", "With the same couplings, quantum spins S would have mean-field and Curie–Weiss temperatures (S + 1)/S times as large as these classical ones.", "With a U the couplings and magnons may still be too strong. Classical spins order too low, which can hide that in the temperature.", "The remaining notes are on the crystal's structure and ground state.", "In our tests on oxides of divalent Mn or Ni, the gap in r²SCAN with a U was mostly too narrow, by up to 1.8 eV.", "r²SCAN+U can choose the wrong magnetic order, or give one to a crystal that really has none."], "values": {"neel_temperature_K": 3.5, "mean_field_temperature_K": 6.1, "curie_weiss_temperature_K": -8.5, "model_keeps_the_order": true, "magnon_bandwidth_meV": 0.72, "fastest_magnon_speed_km_per_s": 0.44, "slowest_magnon_speed_km_per_s": 0.09, "mean_spins_with_what_they_induce_μB": {"Mn": 5.0}, "chief_couplings": [{"pair": "Mn–Mn", "distance_Å": 3.46, "neighbours": 1, "spins": "opposed", "J_meV": -0.58}, {"pair": "Mn–Mn", "distance_Å": 5.29, "neighbours": 1, "spins": "parallel", "J_meV": -0.15}, {"pair": "Mn–Mn", "distance_Å": 5.29, "neighbours": 1, "spins": "parallel", "J_meV": -0.12}, {"pair": "Mn–Mn", "distance_Å": 5.67, "neighbours": 1, "spins": "opposed", "J_meV": -0.03}, {"pair": "Mn–Mn", "distance_Å": 6.27, "neighbours": 2, "spins": "opposed", "J_meV": -0.25}, {"pair": "Mn–Mn", "distance_Å": 6.31, "neighbours": 1, "spins": "opposed", "J_meV": -0.09}, {"pair": "Mn–Mn", "distance_Å": 6.64, "neighbours": 2, "spins": "opposed", "J_meV": -0.31}, {"pair": "Mn–Mn", "distance_Å": 6.8, "neighbours": 1, "spins": "parallel", "J_meV": -0.02}, {"pair": "Mn–Mn", "distance_Å": 6.91, "neighbours": 2, "spins": "parallel", "J_meV": -0.01}, {"pair": "Mn–Mn", "distance_Å": 6.98, "neighbours": 2, "spins": "opposed", "J_meV": -0.04}]}, "structure": {"cell": {"a": 6.266, "b": 6.639, "c": 6.914, "alpha": 78.69, "beta": 63.72, "gamma": 80.48}, "sites": [["Mg", "2i", 0.2, 0.16, 0.3731], ["Mn", "2i", 0.3919, 0.3124, 0.723], ["P", "2i", 0.1413, 0.6336, 0.1965], ["P", "2i", 0.2617, 0.8255, 0.7443], ["O", "2i", 0.0866, 0.7574, 0.9916], ["O", "2i", 0.0961, 0.927, 0.6386], ["O", "2i", 0.1097, 0.3405, 0.6188], ["O", "2i", 0.2221, 0.4129, 0.1513], ["O", "2i", 0.3162, 0.7509, 0.2134], ["O", "2i", 0.4054, 0.6353, 0.6445], ["O", "2i", 0.4355, 0.9689, 0.7343]], "relaxed_in": "r²SCAN+U (U = 1.7 eV on Mn)", "starting_structure": "a calculated one from the Materials Project"}, "ground_state": {"method": "r²SCAN+U", "program": "dft", "energy_above_hull_meV_per_atom": 40, "magnetic_order": "antiferromagnetic"}, "notes_on_the_results": {"notes": ["They are fitted to E = −Σ J e·e over pairs of unit vectors, so a positive J favours parallel spins. There are 11 couplings, out to 7.0 Å, which take in those of longer bonds. Of the couplings, 1 is too small to tell from none, and taken as none. The fit misses the energies by 0.01 meV per spin, where those energies span 1.9 meV per spin.", "All of one atom's couplings add up to: Mn +1.57 meV. In such a sum each counts as positive where it favours this order. In the model, parallel spins lie 1.9 meV per spin above this order, with the structure held.", "In the model this order is stable against every small turn, so no spiral, canting or other order lies lower.", "The remaining notes are on the crystal's structure and ground state.", "The crystal lies 40 meV per atom above another structure of this formula, one from the Materials Project in space group C2."]}, "run_times": {"this_property": ["r²SCAN+U single point, 22 runs (spin-polarised): from 14 s (44 atoms, 18 k-points) to 29 s (44 atoms, 24 k-points) on 16 vCPUs (Intel Xeon), summing to 7.5 min.", "UppASD, classical Heisenberg Monte Carlo temperature scan with the model's ground state and spin waves (4 spins and 28 couplings per cell, supercells of some thousands of spins): 16 s on 16 vCPUs (Intel Xeon).", "Together these used 2.1 vCPU-hours."]}}